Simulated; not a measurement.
{"material": "Ni₂Ga₃ on GaAs(001)", "family": "metallic compounds on III–V and II–VI semiconductors", "design": {"semiconductor": "GaAs", "face": "(001)", "contact": "Ni2Ga3"}, "name": "Ni₂Ga₃ on GaAs(001)", "semiconductor": "GaAs", "semiconductor_face": "(001)", "contact": "Ni2Ga3", "contact_structure": "relaxed from COD 7221118", "contact_space_group": "P-3m1", "spin": "none, so any magnetic order is left out", "terminating_element": null, "segregated_element": null, "method": "Periodic cells of alternating semiconductor and contact, each with two interfaces and its own orientation of the contact, which takes the strain. The learned potential PET-MAD chose each cell's endings and arrangement. Our DFT code then relaxed all but the semiconductor's middle in r²SCAN (PAW, 480 eV). A barrier joins r²SCAN's Fermi level to the bulk's HSE06 band edges through the electrostatic potential in that middle, with spin–orbit coupling in the valence edge. It and the interface energy are means of the cell's two interfaces. The interface energy is against the bulk semiconductor and the strained contact, whose strain energy is the learned potential's, at the chemical potentials given, which are in the middle of any range that is left free, and against the pure element for any added atoms. That with no reservoir has each cell at the potentials that favour it least, of those that the two crystals allow. A relaxation has settled once its forces are under 0.12 eV/Å and the next step promises under 0.03 eV, or once they are under 0.35 eV/Å and two steps have gained under 0.03 eV.", "check_against_measurements": {"summary": "This method failed its comparison with measurements on such contacts. Against 47 published barriers of cleanly laid contacts on III–V crystals, nearly all pure metals and two on an antimony-covered face, it was 0.30 eV off (root mean square), and 0.19 eV too low on average. The difference between two contacts on one crystal was 0.22 eV off, which is worse than the 0.17 eV of predicting none, though the difference between two semiconductors under one metal did beat that. These compounds, the ordered alloys and interface energies are unchecked. So these values are this method's, and aren't known to be a real contact's.", "properties": {}}, "notes": ["arsenic's chemical potential is against its layers as r²SCAN relaxed them, which lie much further apart than in grey arsenic", "every interface is clean and at 0 K; the search lets the outer 3 to 4 Å of each crystal mix, which for a reactive metal can take up most or all of the contact, as that may be only 11 Å thick", "the search is short and can miss the lowest arrangement, and the barriers have no image lowering or band bending", "the k-mesh is shifted to leave out the zone's centre, so states at a band's very edge aren't sampled; a negative barrier means that the Fermi level lies in the band, and its size is rough", "VASP supplied the band edges' small steps from the k-mesh to the true extrema, and the spin–orbit shift"], "electron_barrier_eV": 0.65, "hole_barrier_eV": 0.57, "hse06_band_gap_eV": 1.23, "interface_energy_J_per_m2": 1.1, "interface_energy_with_no_reservoir_J_per_m2": 1.24, "values_are": "means over the cells", "cells_without_a_result": 0, "barrier_standard_error_eV": 0.11, "barrier_standard_error_is": "from these cells' scatter", "chemical_potentials_against_the_elements_eV": {"Ga": -0.35, "As": -0.55, "Ni": -0.53}, "cells": [{"contact_face": "(10-11)", "contact_strains_percent": [0.7, -0.3], "area_angstrom2": 96.5, "formula": "As54Ga98Ni33", "electron_barrier_eV": 0.76, "hole_barrier_eV": 0.47, "interface_energy_J_per_m2": 1.06, "k_mesh": [4, 2, 1], "largest_force_eV_per_angstrom": 0.036, "relaxation_settled": true, "thickest_mixed_layer_angstrom": 0.0, "contact_atoms": 81, "contact_atoms_over_3.6_angstrom_from_the_semiconductors": 55, "structure_from_the_learned_potential": {"lattice_angstrom": [[8.019, 0.0, 0.0], [0.0, 12.029, 0.0], [2.005, -1.859, 36.582]], "species": ["Ni", "Ni", "Ni", "Ni", "Ni", "Ni", "Ni", "Ni", "Ga", "Ga", "Ga", "Ga", "Ga", "Ga", "Ga", "Ga", "Ga", "Ga", "Ga", "Ga", "Ni", "Ni", "Ni", "Ni", "Ga", "Ga", "As", "As", "As", "As", "As", "As", "Ga", "Ga", "Ga", "Ga", "Ga", "Ga", "As", "As", "As", "As", "As", "As", "Ga", "Ga", "Ga", "Ga", "Ga", "Ga", "As", "As", "As", "As", "As", "As", "Ga", "Ga", "Ga", "Ga", "Ga", "Ga", "As", "As", "As", "As", "As", "As", "Ga", "Ga", "Ga", "Ga", "Ga", "Ga", "As", "As", "As", "As", "As", "As", "Ga", "Ga", "Ga", "Ga", "Ga", "Ga", "As", "As", "As", "As", "As", "As", "Ga", "Ga", "Ga", "Ga", "Ga", "Ga", "As", "As", "As", "As", "As", "As", "Ga", "Ga", "Ga", "Ga", "Ga", "Ga", "As", "As", "As", "As", "As", "As", "Ga", "Ga", "Ga", "Ga", "Ga", "Ga", "As", "As", "As", "As", "As", "As", "Ni", "Ni", "Ni", "Ni", "Ni", "Ga", "Ga", "Ga", "Ga", "Ga", "Ga", "Ga", "Ga", "Ga", "Ga", "Ga", "Ga", "Ni", "Ni", "Ni", "Ni", "Ni", "Ni", "Ni", "Ni", "Ga", "Ga", "Ga", "Ga", "Ga", "Ga", "Ga", "Ga", "Ga", "Ga", "Ga", "Ga", "Ni", "Ni", "Ni", "Ni", "Ni", "Ni", "Ni", "Ni", "Ga", "Ga", "Ga", "Ga", "Ga", "Ga", "Ga", "Ga", "Ga", "Ga", "Ga", "Ga"], "cartesian_positions_angstrom": [[6.014, 6.04, -15.657], [2.002, 6.04, -15.657], [6.012, 1.855, -15.533], [2.0, 1.854, -15.533], [4.008, 7.841, -15.503], [8.017, 7.842, -15.502], [8.016, 0.065, -15.416], [4.007, 0.064, -15.411], [8.007, 9.962, -14.294], [3.992, 9.96, -14.294], [4.007, 2.222, -14.232], [8.017, 2.222, -14.232], [6.013, 4.027, -14.161], [2.002, 4.027, -14.161], [4.008, 5.858, -14.145], [8.017, 5.859, -14.145], [6.011, 7.949, -14.081], [2.001, 7.947, -14.079], [2.008, 11.966, -14.002], [6.021, 11.966, -14.003], [4.008, 8.079, -12.851], [8.017, 8.08, -12.851], [8.018, 4.005, -12.732], [4.009, 4.005, -12.732], [4.036, 11.997, -12.324], [0.024, 11.996, -12.321], [8.02, 6.081, -11.502], [4.011, 6.081, -11.502], [4.014, 2.191, -11.3], [8.024, 2.191, -11.3], [4.01, 9.794, -11.29], [0.0, 9.793, -11.289], [6.015, 6.028, -10.044], [2.006, 6.028, -10.044], [2.008, 2.034, -9.872], [6.018, 2.034, -9.873], [6.015, 9.96, -9.871], [2.006, 9.96, -9.871], [2.008, 4.065, -8.526], [6.018, 4.065, -8.526], [2.006, 12.014, -8.516], [6.016, 12.014, -8.516], [2.007, 7.957, -8.492], [6.017, 7.957, -8.492], [0.002, 4.033, -7.105], [4.012, 4.033, -7.104], [4.012, 7.993, -7.084], [4.011, -0.002, -7.089], [0.002, 7.994, -7.084], [0.001, -0.002, -7.09], [4.01, 2.013, -5.682], [4.01, 6.008, -5.653], [4.01, 10.016, -5.674], [8.02, 2.013, -5.682], [8.02, 6.008, -5.653], [8.02, 10.016, -5.674], [6.015, 10.024, -4.253], [6.015, 2.005, -4.253], [6.015, 6.015, -4.253], [2.005, 10.024, -4.253], [2.005, 2.005, -4.253], [2.005, 6.015, -4.253], [6.015, 0.0, -2.835], [6.015, 4.01, -2.835], [6.015, 8.019, -2.835], [2.005, 12.029, -2.835], [2.005, 4.01, -2.835], [2.005, 8.019, -2.835], [0.0, 8.019, -1.418], [0.0, 0.0, -1.418], [0.0, 4.01, -1.418], [4.01, 8.019, -1.418], [4.01, 0.0, -1.418], [4.01, 4.01, -1.418], [0.0, 10.024, 0.0], [0.0, 2.005, 0.0], [0.0, 6.015, 0.0], [4.01, 10.024, 0.0], [4.01, 2.005, 0.0], [4.01, 6.015, 0.0], [2.005, 6.015, 1.418], [2.005, 10.024, 1.418], [2.005, 2.005, 1.418], [6.015, 6.015, 1.418], [6.015, 10.024, 1.418], [6.015, 2.005, 1.418], [2.005, 8.019, 2.835], [2.005, 12.029, 2.835], [2.005, 4.01, 2.835], [6.015, 8.019, 2.835], [6.015, 12.029, 2.835], [6.015, 4.01, 2.835], [4.01, 4.01, 4.253], [4.01, 8.019, 4.253], [4.01, 0.0, 4.253], [8.019, 4.01, 4.253], [8.019, 8.019, 4.253], [8.019, 0.0, 4.253], [3.989, 6.006, 5.675], [3.99, 10.029, 5.675], [3.994, 2.006, 5.669], [8.036, 6.006, 5.672], [8.04, 10.031, 5.674], [8.028, 2.006, 5.668], [6.016, 10.002, 7.048], [6.013, 6.031, 7.051], [6.011, 2.018, 7.062], [2.0, 2.015, 7.115], [2.004, 10.058, 7.144], [2.001, 5.974, 7.141], [6.02, 12.013, 8.435], [6.019, 4.035, 8.458], [1.991, 8.012, 8.502], [6.035, 8.015, 8.479], [1.993, 0.067, 8.607], [1.985, 3.952, 8.616], [4.018, 8.09, 9.856], [4.084, 12.026, 9.929], [-0.001, 8.018, 9.934], [4.072, 4.034, 9.933], [7.934, 12.027, 9.965], [7.933, 4.013, 9.997], [4.041, 6.098, 11.344], [0.005, 6.032, 11.371], [-0.006, 10.014, 11.362], [4.014, 10.031, 11.363], [7.354, 1.983, 11.37], [4.782, 1.996, 11.38], [4.054, 3.985, 12.506], [2.004, 9.985, 12.584], [6.011, 9.985, 12.597], [2.049, 5.844, 12.643], [6.006, 5.875, 12.671], [7.962, 2.073, 13.842], [2.001, 8.014, 13.858], [6.025, 8.027, 13.875], [4.053, 2.045, 13.898], [0.014, 5.873, 13.952], [2.007, 3.849, 13.938], [1.992, 11.806, 14.005], [6.011, 11.814, 14.029], [4.014, 5.912, 14.038], [0.0, 9.909, 14.022], [4.005, 9.907, 14.029], [6.013, 3.916, 14.075], [1.974, 1.824, 15.272], [3.999, 0.077, 15.306], [-0.004, 0.063, 15.315], [1.988, 6.063, 15.316], [6.04, 6.08, 15.334], [6.031, 1.842, 15.369], [0.002, 7.884, 15.453], [4.012, 7.889, 15.465], [4.004, 10.132, 16.734], [-0.002, 10.124, 16.731], [6.007, 4.106, 16.728], [2.009, 4.071, 16.66], [0.005, 1.984, 16.778], [3.998, 2.0, 16.763], [2.002, 8.028, 16.776], [6.02, 8.033, 16.785], [6.01, 11.924, 16.883], [1.998, 11.93, 16.869], [0.011, 5.918, 16.882], [3.996, 5.92, 16.888], [6.01, 2.113, 18.09], [2.004, 2.118, 18.086], [0.002, 8.162, 18.152], [4.008, 8.16, 18.148], [6.009, 9.946, 18.309], [2.003, 9.946, 18.304], [0.004, 3.919, 18.234], [4.002, 3.922, 18.242], [6.01, 0.124, 19.516], [2.002, 0.124, 19.508], [-0.003, 6.155, 19.535], [4.007, 6.158, 19.54], [2.002, 4.062, 19.566], [6.014, 4.053, 19.572], [4.005, 10.039, 19.7], [-0.003, 10.042, 19.698], [-0.006, 1.967, 19.689], [4.005, 1.966, 19.688], [2.001, 7.941, 19.639], [6.012, 7.94, 19.639]]}, "structure_relaxed_in_r2scan": {"lattice_angstrom": [[8.019, 0.0, 0.0], [0.0, 12.029, 0.0], [2.001, -1.892, 36.557]], "species": ["Ni", "Ni", "Ni", "Ni", "Ni", "Ni", "Ni", "Ni", "Ga", "Ga", "Ga", "Ga", "Ga", "Ga", "Ga", "Ga", "Ga", "Ga", "Ga", "Ga", "Ni", "Ni", "Ni", "Ni", "Ga", "Ga", "As", "As", "As", "As", "As", "As", "Ga", "Ga", "Ga", "Ga", "Ga", "Ga", "As", "As", "As", "As", "As", "As", "Ga", "Ga", "Ga", "Ga", "Ga", "Ga", "As", "As", "As", "As", "As", "As", "Ga", "Ga", "Ga", "Ga", "Ga", "Ga", "As", "As", "As", "As", "As", "As", "Ga", "Ga", "Ga", "Ga", "Ga", "Ga", "As", "As", "As", "As", "As", "As", "Ga", "Ga", "Ga", "Ga", "Ga", "Ga", "As", "As", "As", "As", "As", "As", "Ga", "Ga", "Ga", "Ga", "Ga", "Ga", "As", "As", "As", "As", "As", "As", "Ga", "Ga", "Ga", "Ga", "Ga", "Ga", "As", "As", "As", "As", "As", "As", "Ga", "Ga", "Ga", "Ga", "Ga", "Ga", "As", "As", "As", "As", "As", "As", "Ni", "Ni", "Ni", "Ni", "Ni", "Ga", "Ga", "Ga", "Ga", "Ga", "Ga", "Ga", "Ga", "Ga", "Ga", "Ga", "Ga", "Ni", "Ni", "Ni", "Ni", "Ni", "Ni", "Ni", "Ni", "Ga", "Ga", "Ga", "Ga", "Ga", "Ga", "Ga", "Ga", "Ga", "Ga", "Ga", "Ga", "Ni", "Ni", "Ni", "Ni", "Ni", "Ni", "Ni", "Ni", "Ga", "Ga", "Ga", "Ga", "Ga", "Ga", "Ga", "Ga", "Ga", "Ga", "Ga", "Ga"], "cartesian_positions_angstrom": [[6.013, 6.038, -15.638], [2.002, 6.044, -15.63], [6.014, 1.853, -15.51], [2.001, 1.853, -15.509], [4.009, 7.833, -15.54], [8.017, 7.832, -15.536], [8.019, 0.072, -15.384], [4.009, 0.074, -15.378], [8.016, 9.934, -14.316], [4.002, 9.932, -14.318], [4.007, 2.234, -14.215], [8.017, 2.23, -14.212], [6.014, 4.045, -14.218], [2.002, 4.045, -14.218], [4.008, 5.899, -14.132], [8.016, 5.897, -14.134], [6.012, 7.974, -14.091], [2.004, 7.973, -14.087], [2.005, 11.962, -13.991], [6.019, 11.962, -13.992], [4.01, 8.097, -12.838], [8.017, 8.1, -12.839], [8.018, 4.034, -12.726], [4.009, 4.035, -12.727], [4.022, 11.985, -12.306], [0.012, 11.988, -12.303], [8.02, 6.092, -11.509], [4.01, 6.089, -11.507], [4.011, 2.196, -11.31], [8.021, 2.197, -11.306], [4.01, 9.81, -11.268], [0.001, 9.81, -11.267], [6.015, 6.021, -10.068], [2.005, 6.02, -10.068], [2.007, 2.02, -9.89], [6.015, 2.021, -9.89], [6.014, 9.962, -9.87], [2.006, 9.962, -9.87], [2.006, 4.059, -8.539], [6.015, 4.059, -8.539], [2.006, 12.014, -8.51], [6.015, 12.014, -8.511], [2.006, 7.949, -8.496], [6.015, 7.948, -8.496], [0.001, 4.027, -7.112], [4.011, 4.027, -7.111], [4.01, 7.989, -7.087], [4.01, -0.003, -7.089], [0.001, 7.989, -7.087], [0.0, -0.003, -7.089], [4.01, 2.014, -5.684], [4.01, 6.004, -5.657], [4.01, 10.013, -5.678], [8.02, 2.014, -5.684], [8.02, 6.004, -5.658], [8.02, 10.013, -5.678], [6.015, 10.024, -4.253], [6.015, 2.005, -4.253], [6.015, 6.015, -4.253], [2.005, 10.024, -4.253], [2.005, 2.005, -4.253], [2.005, 6.015, -4.253], [6.015, 0.0, -2.835], [6.015, 4.01, -2.835], [6.015, 8.019, -2.835], [2.005, 12.029, -2.835], [2.005, 4.01, -2.835], [2.005, 8.019, -2.835], [0.0, 8.019, -1.418], [0.0, 0.0, -1.418], [0.0, 4.01, -1.418], [4.01, 8.019, -1.418], [4.01, 0.0, -1.418], [4.01, 4.01, -1.418], [0.0, 10.024, 0.0], [0.0, 2.005, 0.0], [0.0, 6.015, 0.0], [4.01, 10.024, 0.0], [4.01, 2.005, 0.0], [4.01, 6.015, 0.0], [2.005, 6.015, 1.418], [2.005, 10.024, 1.418], [2.005, 2.005, 1.418], [6.015, 6.015, 1.418], [6.015, 10.024, 1.418], [6.015, 2.005, 1.418], [2.005, 8.019, 2.835], [2.005, 12.029, 2.835], [2.005, 4.01, 2.835], [6.015, 8.019, 2.835], [6.015, 12.029, 2.835], [6.015, 4.01, 2.835], [4.01, 4.01, 4.253], [4.01, 8.019, 4.253], [4.01, 0.0, 4.253], [8.019, 4.01, 4.253], [8.019, 8.019, 4.253], [8.019, 0.0, 4.253], [3.991, 6.008, 5.678], [3.993, 10.032, 5.677], [3.997, 2.006, 5.677], [8.034, 6.008, 5.677], [8.042, 10.034, 5.673], [8.025, 2.008, 5.678], [6.02, 10.005, 7.052], [6.012, 6.033, 7.062], [6.009, 2.02, 7.082], [2.002, 2.019, 7.118], [2.006, 10.059, 7.143], [2.002, 5.98, 7.143], [6.028, 12.008, 8.452], [6.007, 4.044, 8.478], [1.988, 8.022, 8.507], [6.038, 8.025, 8.484], [1.998, 0.063, 8.606], [1.986, 3.963, 8.62], [4.02, 8.082, 9.864], [4.086, 12.042, 9.941], [-0.002, 8.001, 9.951], [4.061, 4.032, 9.973], [7.95, 12.036, 9.985], [7.932, 4.016, 10.003], [4.036, 6.131, 11.368], [-0.004, 6.023, 11.372], [-0.01, 10.009, 11.355], [4.011, 10.039, 11.353], [7.362, 1.995, 11.377], [4.799, 1.979, 11.392], [4.08, 3.979, 12.501], [2.004, 9.975, 12.515], [6.009, 9.977, 12.534], [2.037, 5.888, 12.649], [6.003, 5.902, 12.683], [7.962, 2.069, 13.855], [2.003, 8.02, 13.847], [6.014, 8.029, 13.867], [4.052, 2.028, 13.884], [0.012, 5.86, 13.957], [2.026, 3.859, 13.903], [1.99, 11.786, 13.987], [6.003, 11.803, 14.005], [4.009, 5.909, 14.039], [-0.004, 9.909, 13.985], [4.004, 9.915, 13.989], [5.999, 3.932, 14.066], [1.967, 1.843, 15.262], [3.995, 0.066, 15.301], [-0.01, 0.05, 15.3], [1.984, 6.068, 15.336], [6.039, 6.078, 15.363], [6.032, 1.852, 15.376], [-0.001, 7.901, 15.437], [4.008, 7.915, 15.45], [4.001, 10.139, 16.734], [-0.004, 10.132, 16.73], [6.014, 4.094, 16.707], [2.001, 4.063, 16.629], [0.002, 1.956, 16.764], [3.994, 1.989, 16.734], [1.997, 8.036, 16.759], [6.018, 8.041, 16.769], [6.008, 11.929, 16.861], [1.994, 11.942, 16.85], [0.012, 5.921, 16.886], [3.994, 5.921, 16.884], [6.006, 2.117, 18.086], [2.003, 2.119, 18.074], [-0.001, 8.158, 18.127], [4.005, 8.153, 18.122], [6.009, 9.953, 18.308], [1.999, 9.951, 18.304], [0.003, 3.896, 18.231], [3.999, 3.9, 18.238], [6.008, 0.112, 19.497], [1.999, 0.111, 19.491], [-0.004, 6.148, 19.536], [4.005, 6.148, 19.539], [2.0, 4.029, 19.566], [6.008, 4.023, 19.573], [4.004, 9.989, 19.708], [-0.006, 9.992, 19.707], [-0.005, 1.937, 19.668], [4.002, 1.936, 19.664], [2.001, 7.915, 19.598], [6.012, 7.914, 19.597]]}}, {"contact_face": "(01-11)", "contact_strains_percent": [0.7, -0.3], "area_angstrom2": 96.5, "formula": "As42Ga106Ni40", "electron_barrier_eV": 0.54, "hole_barrier_eV": 0.68, "interface_energy_J_per_m2": 1.13, "rough_electron_barriers_at_the_semiconductors_upper_and_lower_faces_from_the_field_in_its_middle_eV": [0.46, 0.63], "k_mesh": [4, 2, 1], "largest_force_eV_per_angstrom": 0.066, "relaxation_settled": true, "thickest_mixed_layer_angstrom": 0.6, "contact_atoms": 99, "contact_atoms_over_3.6_angstrom_from_the_semiconductors": 64, "structure_from_the_learned_potential": {"lattice_angstrom": [[8.019, 0.0, 0.0], [0.0, 12.029, 0.0], [-4.009, -2.021, 35.371]], "species": ["Ni", "Ni", "Ni", "Ni", "Ga", "Ga", "Ga", "Ga", "Ga", "Ga", "Ga", "Ga", "Ni", "Ni", "Ni", "Ni", "Ga", "Ga", "Ga", "Ga", "Ni", "Ni", "Ni", "Ni", "Ga", "Ga", "Ga", "Ga", "Ga", "Ga", "Ga", "Ga", "Ga", "Ga", "As", "As", "As", "As", "As", "As", "Ga", "Ga", "Ga", "Ga", "Ga", "Ga", "As", "As", "As", "As", "As", "As", "Ga", "Ga", "Ga", "Ga", "Ga", "Ga", "As", "As", "As", "As", "As", "As", "Ga", "Ga", "Ga", "Ga", "Ga", "Ga", "As", "As", "As", "As", "As", "As", "Ga", "Ga", "Ga", "Ga", "Ga", "Ga", "As", "As", "As", "As", "As", "As", "Ga", "Ga", "Ga", "Ga", "Ga", "Ga", "As", "As", "As", "As", "As", "As", "Ga", "Ga", "Ga", "Ga", "Ga", "Ga", "As", "As", "As", "As", "As", "As", "Ga", "Ga", "Ga", "Ga", "Ga", "Ga", "Ga", "Ga", "Ni", "Ni", "Ni", "Ni", "Ga", "Ga", "Ga", "Ga", "Ni", "Ni", "Ni", "Ni", "Ga", "Ga", "Ga", "Ga", "Ga", "Ga", "Ga", "Ga", "Ni", "Ni", "Ni", "Ni", "Ga", "Ga", "Ga", "Ga", "Ni", "Ni", "Ni", "Ni", "Ga", "Ga", "Ga", "Ga", "Ga", "Ga", "Ga", "Ga", "Ni", "Ni", "Ni", "Ni", "Ga", "Ga", "Ga", "Ga", "Ni", "Ni", "Ni", "Ni", "Ga", "Ga", "Ga", "Ga", "Ga", "Ga", "Ga", "Ga", "Ni", "Ni", "Ni", "Ni", "Ga", "Ga", "Ga", "Ga"], "cartesian_positions_angstrom": [[2.004, 3.578, -14.576], [6.013, 3.578, -14.576], [4.009, 9.603, -14.476], [8.018, 9.616, -14.462], [4.008, 2.068, -14.265], [2.027, 8.087, -14.19], [5.989, 8.087, -14.19], [8.017, 2.04, -14.185], [2.009, 5.554, -13.162], [6.005, 5.555, -13.162], [4.007, 11.545, -13.088], [8.018, 11.578, -13.038], [8.02, 4.043, -12.857], [4.01, 4.033, -12.831], [1.998, 9.984, -12.586], [6.016, 9.984, -12.584], [8.017, 8.606, -12.264], [2.022, 2.912, -12.179], [5.999, 2.914, -12.18], [4.007, 8.735, -12.128], [4.012, 1.577, -11.888], [5.986, 7.478, -11.714], [2.029, 7.478, -11.713], [8.021, 1.618, -11.698], [2.071, 0.148, -11.513], [5.947, 0.149, -11.517], [8.015, 6.009, -11.443], [4.005, 6.013, -11.41], [1.317, 9.815, -10.17], [6.697, 9.817, -10.171], [1.943, 6.05, -9.774], [6.055, 6.048, -9.776], [1.308, 2.011, -9.717], [6.702, 2.007, -9.721], [1.984, 11.91, -8.647], [6.041, 11.906, -8.645], [1.984, 8.089, -8.477], [6.04, 8.088, -8.477], [1.987, 4.011, -8.486], [6.038, 4.008, -8.485], [4.011, 11.998, -7.205], [8.022, 11.968, -7.138], [4.011, 8.08, -7.092], [4.011, 3.974, -7.08], [0.002, 8.024, -7.04], [0.002, 4.039, -7.021], [4.01, 1.957, -5.711], [4.011, 6.023, -5.706], [4.01, 10.059, -5.676], [8.02, 1.969, -5.701], [8.02, 6.028, -5.635], [8.02, 10.027, -5.652], [6.015, 10.024, -4.253], [6.015, 2.005, -4.253], [6.015, 6.015, -4.253], [2.005, 10.024, -4.253], [2.005, 2.005, -4.253], [2.005, 6.015, -4.253], [6.015, 0.0, -2.835], [6.015, 4.01, -2.835], [6.015, 8.019, -2.835], [2.005, 12.029, -2.835], [2.005, 4.01, -2.835], [2.005, 8.019, -2.835], [0.0, 8.019, -1.418], [0.0, 0.0, -1.418], [0.0, 4.01, -1.418], [4.01, 8.019, -1.418], [4.01, 0.0, -1.418], [4.01, 4.01, -1.418], [0.0, 10.024, 0.0], [0.0, 2.005, 0.0], [0.0, 6.015, 0.0], [4.01, 10.024, 0.0], [4.01, 2.005, 0.0], [4.01, 6.015, 0.0], [2.005, 6.015, 1.418], [2.005, 10.024, 1.418], [2.005, 2.005, 1.418], [6.015, 6.015, 1.418], [6.015, 10.024, 1.418], [6.015, 2.005, 1.418], [2.005, 8.019, 2.835], [2.005, 12.029, 2.835], [2.005, 4.01, 2.835], [6.015, 8.019, 2.835], [6.015, 12.029, 2.835], [6.015, 4.01, 2.835], [4.01, 4.01, 4.253], [4.01, 8.019, 4.253], [4.01, 0.0, 4.253], [8.019, 4.01, 4.253], [8.019, 8.019, 4.253], [8.019, 0.0, 4.253], [4.009, 5.963, 5.77], [4.008, 10.015, 5.623], [4.008, 2.066, 5.775], [8.019, 6.018, 5.653], [8.018, 10.015, 5.621], [8.017, 2.014, 5.669], [6.013, 9.936, 7.002], [2.002, 9.936, 7.002], [6.078, 2.223, 7.161], [1.936, 2.222, 7.161], [1.933, 5.928, 7.159], [6.085, 5.93, 7.159], [6.009, 0.043, 8.354], [1.994, 0.042, 8.354], [1.996, 7.99, 8.488], [6.017, 7.99, 8.488], [6.675, 4.082, 8.784], [1.344, 4.081, 8.785], [8.01, 11.083, 9.356], [4.0, 11.075, 9.346], [-0.004, 8.319, 9.912], [4.005, 8.284, 9.906], [4.007, 5.605, 11.005], [6.01, 11.731, 11.177], [2.003, 11.731, 11.177], [-0.003, 5.668, 11.135], [6.056, 4.24, 11.117], [1.96, 4.241, 11.117], [4.008, 10.235, 11.446], [-0.002, 10.245, 11.458], [4.008, 2.932, 11.632], [-0.002, 2.927, 11.742], [6.011, 9.088, 11.955], [2.004, 9.088, 11.956], [4.008, 7.755, 12.291], [-0.002, 7.778, 12.306], [2.017, 1.781, 12.378], [6.0, 1.781, 12.379], [2.037, 6.207, 12.681], [5.976, 6.206, 12.682], [-0.002, 0.246, 12.763], [4.008, 0.242, 12.762], [2.017, 3.741, 13.728], [5.998, 3.742, 13.728], [4.007, 9.704, 13.881], [-0.002, 9.709, 13.889], [4.008, 2.203, 14.133], [-0.002, 2.193, 14.148], [2.002, 8.155, 14.166], [6.014, 8.155, 14.166], [6.01, 0.958, 14.685], [-0.001, 6.911, 14.624], [2.007, 0.959, 14.685], [4.008, 6.922, 14.636], [2.004, 5.687, 15.189], [4.009, 11.708, 15.238], [6.013, 5.688, 15.189], [-0.001, 11.713, 15.239], [4.008, 4.159, 15.51], [6.011, 10.154, 15.562], [-0.002, 4.159, 15.501], [2.003, 10.154, 15.562], [4.008, 1.677, 16.615], [6.013, 7.662, 16.633], [-0.001, 1.675, 16.622], [2.003, 7.662, 16.633], [6.012, 0.11, 16.96], [-0.001, 6.128, 16.94], [2.006, 0.11, 16.96], [4.009, 6.13, 16.948], [-0.001, 10.893, 17.52], [2.005, 4.879, 17.467], [4.009, 10.888, 17.521], [6.014, 4.879, 17.467], [4.009, 3.649, 18.015], [6.014, 9.626, 18.05], [-0.0, 3.647, 18.015], [2.003, 9.626, 18.05], [6.014, 2.09, 18.346], [-0.002, 8.09, 18.372], [2.003, 2.09, 18.346], [4.008, 8.09, 18.38], [5.998, 11.608, 19.444], [-0.001, 5.623, 19.439], [2.02, 11.608, 19.444], [4.009, 5.627, 19.458], [-0.001, 10.054, 19.796], [2.006, 4.091, 19.755], [4.009, 10.056, 19.806], [6.012, 4.091, 19.755], [2.007, 8.818, 20.374], [4.009, 2.811, 20.267], [6.012, 8.818, 20.374], [-0.001, 2.819, 20.277]]}, "structure_relaxed_in_r2scan": {"lattice_angstrom": [[8.019, 0.0, 0.0], [0.0, 12.029, 0.0], [-4.012, -1.998, 35.375]], "species": ["Ni", "Ni", "Ni", "Ni", "Ga", "Ga", "Ga", "Ga", "Ga", "Ga", "Ga", "Ga", "Ni", "Ni", "Ni", "Ni", "Ga", "Ga", "Ga", "Ga", "Ni", "Ni", "Ni", "Ni", "Ga", "Ga", "Ga", "Ga", "Ga", "Ga", "Ga", "Ga", "Ga", "Ga", "As", "As", "As", "As", "As", "As", "Ga", "Ga", "Ga", "Ga", "Ga", "Ga", "As", "As", "As", "As", "As", "As", "Ga", "Ga", "Ga", "Ga", "Ga", "Ga", "As", "As", "As", "As", "As", "As", "Ga", "Ga", "Ga", "Ga", "Ga", "Ga", "As", "As", "As", "As", "As", "As", "Ga", "Ga", "Ga", "Ga", "Ga", "Ga", "As", "As", "As", "As", "As", "As", "Ga", "Ga", "Ga", "Ga", "Ga", "Ga", "As", "As", "As", "As", "As", "As", "Ga", "Ga", "Ga", "Ga", "Ga", "Ga", "As", "As", "As", "As", "As", "As", "Ga", "Ga", "Ga", "Ga", "Ga", "Ga", "Ga", "Ga", "Ni", "Ni", "Ni", "Ni", "Ga", "Ga", "Ga", "Ga", "Ni", "Ni", "Ni", "Ni", "Ga", "Ga", "Ga", "Ga", "Ga", "Ga", "Ga", "Ga", "Ni", "Ni", "Ni", "Ni", "Ga", "Ga", "Ga", "Ga", "Ni", "Ni", "Ni", "Ni", "Ga", "Ga", "Ga", "Ga", "Ga", "Ga", "Ga", "Ga", "Ni", "Ni", "Ni", "Ni", "Ga", "Ga", "Ga", "Ga", "Ni", "Ni", "Ni", "Ni", "Ga", "Ga", "Ga", "Ga", "Ga", "Ga", "Ga", "Ga", "Ni", "Ni", "Ni", "Ni", "Ga", "Ga", "Ga", "Ga"], "cartesian_positions_angstrom": [[2.006, 3.572, -14.585], [6.009, 3.572, -14.585], [4.008, 9.594, -14.481], [8.017, 9.61, -14.464], [4.008, 2.063, -14.258], [2.03, 8.076, -14.186], [5.986, 8.076, -14.186], [8.018, 2.043, -14.175], [2.004, 5.541, -13.166], [6.01, 5.542, -13.166], [4.008, 11.532, -13.083], [8.018, 11.574, -13.058], [8.018, 4.045, -12.852], [4.008, 4.032, -12.824], [2.001, 9.992, -12.586], [6.015, 9.991, -12.586], [8.017, 8.62, -12.261], [2.017, 2.922, -12.172], [6.0, 2.923, -12.173], [4.007, 8.758, -12.092], [4.008, 1.595, -11.88], [5.993, 7.494, -11.749], [2.022, 7.493, -11.75], [8.018, 1.612, -11.707], [2.059, 0.162, -11.561], [5.957, 0.161, -11.561], [8.017, 6.042, -11.468], [4.007, 6.048, -11.443], [1.317, 9.821, -10.16], [6.699, 9.821, -10.16], [1.977, 6.079, -9.786], [6.032, 6.079, -9.786], [1.316, 1.992, -9.731], [6.697, 1.992, -9.733], [1.982, 11.906, -8.628], [6.036, 11.905, -8.628], [1.985, 8.1, -8.446], [6.036, 8.1, -8.446], [1.988, 4.006, -8.508], [6.032, 4.006, -8.507], [4.01, 11.996, -7.202], [8.02, 11.966, -7.137], [4.01, 8.077, -7.078], [4.01, 3.971, -7.097], [0.001, 8.019, -7.031], [0.001, 4.036, -7.046], [4.01, 1.958, -5.705], [4.01, 6.017, -5.7], [4.01, 10.061, -5.662], [8.019, 1.973, -5.699], [8.019, 6.02, -5.633], [8.019, 10.025, -5.637], [6.015, 10.024, -4.253], [6.015, 2.005, -4.253], [6.015, 6.015, -4.253], [2.005, 10.024, -4.253], [2.005, 2.005, -4.253], [2.005, 6.015, -4.253], [6.015, 0.0, -2.835], [6.015, 4.01, -2.835], [6.015, 8.019, -2.835], [2.005, 12.029, -2.835], [2.005, 4.01, -2.835], [2.005, 8.019, -2.835], [0.0, 8.019, -1.418], [0.0, 0.0, -1.418], [0.0, 4.01, -1.418], [4.01, 8.019, -1.418], [4.01, 0.0, -1.418], [4.01, 4.01, -1.418], [0.0, 10.024, 0.0], [0.0, 2.005, 0.0], [0.0, 6.015, 0.0], [4.01, 10.024, 0.0], [4.01, 2.005, 0.0], [4.01, 6.015, 0.0], [2.005, 6.015, 1.418], [2.005, 10.024, 1.418], [2.005, 2.005, 1.418], [6.015, 6.015, 1.418], [6.015, 10.024, 1.418], [6.015, 2.005, 1.418], [2.005, 8.019, 2.835], [2.005, 12.029, 2.835], [2.005, 4.01, 2.835], [6.015, 8.019, 2.835], [6.015, 12.029, 2.835], [6.015, 4.01, 2.835], [4.01, 4.01, 4.253], [4.01, 8.019, 4.253], [4.01, 0.0, 4.253], [8.019, 4.01, 4.253], [8.019, 8.019, 4.253], [8.019, 0.0, 4.253], [4.008, 5.966, 5.762], [4.006, 10.012, 5.616], [4.007, 2.068, 5.757], [8.018, 6.02, 5.651], [8.016, 10.014, 5.617], [8.017, 2.02, 5.656], [6.011, 9.932, 6.991], [2.001, 9.931, 6.991], [6.077, 2.234, 7.141], [1.938, 2.234, 7.141], [1.931, 5.911, 7.163], [6.084, 5.911, 7.163], [6.014, 0.037, 8.312], [1.993, 0.037, 8.313], [1.994, 7.988, 8.482], [6.017, 7.988, 8.482], [6.671, 4.068, 8.775], [1.341, 4.069, 8.774], [8.013, 11.138, 9.386], [4.004, 11.165, 9.386], [-0.004, 8.31, 9.932], [4.006, 8.262, 9.924], [4.005, 5.577, 10.985], [6.011, 11.681, 11.279], [1.998, 11.68, 11.279], [-0.005, 5.619, 11.194], [6.047, 4.219, 11.128], [1.963, 4.218, 11.128], [4.005, 10.219, 11.425], [-0.004, 10.235, 11.449], [4.005, 2.905, 11.608], [-0.005, 2.897, 11.734], [6.008, 9.065, 11.956], [2.002, 9.065, 11.956], [4.005, 7.746, 12.296], [-0.005, 7.765, 12.311], [2.019, 1.751, 12.386], [5.99, 1.751, 12.387], [2.054, 6.199, 12.672], [5.955, 6.199, 12.672], [-0.005, 0.238, 12.801], [4.005, 0.231, 12.799], [2.013, 3.728, 13.72], [5.997, 3.728, 13.72], [4.005, 9.699, 13.871], [-0.005, 9.701, 13.886], [4.005, 2.202, 14.145], [-0.005, 2.187, 14.16], [1.996, 8.139, 14.156], [6.014, 8.14, 14.156], [6.006, 0.955, 14.684], [-0.005, 6.896, 14.622], [2.003, 0.955, 14.684], [4.005, 6.92, 14.647], [2.003, 5.675, 15.187], [4.005, 11.691, 15.242], [6.007, 5.675, 15.187], [-0.005, 11.699, 15.248], [4.005, 4.158, 15.519], [6.011, 10.151, 15.57], [-0.005, 4.156, 15.512], [1.999, 10.151, 15.57], [4.005, 1.666, 16.626], [6.014, 7.661, 16.628], [-0.005, 1.665, 16.63], [1.996, 7.661, 16.628], [6.006, 0.122, 16.958], [-0.005, 6.138, 16.94], [2.004, 0.122, 16.958], [4.005, 6.141, 16.953], [-0.005, 10.9, 17.53], [2.0, 4.888, 17.468], [4.005, 10.895, 17.525], [6.01, 4.888, 17.468], [4.005, 3.658, 18.013], [6.01, 9.629, 18.046], [-0.005, 3.654, 18.012], [2.0, 9.629, 18.046], [6.015, 2.095, 18.351], [-0.004, 8.1, 18.38], [1.995, 2.095, 18.351], [4.005, 8.103, 18.386], [5.997, 11.61, 19.449], [-0.005, 5.631, 19.436], [2.014, 11.61, 19.449], [4.005, 5.635, 19.462], [-0.005, 10.065, 19.804], [2.002, 4.106, 19.753], [4.005, 10.076, 19.808], [6.009, 4.106, 19.753], [2.002, 8.834, 20.377], [4.005, 2.829, 20.27], [6.008, 8.834, 20.377], [-0.005, 2.834, 20.279]]}}], "notes_on_the_results": {"notes": ["the search could add or remove atoms at the chemical potentials given, as if from a reservoir, and the interface energy includes what that gained; had the two crystals been their only source, with pure elements left over, the same cells would give 1.24 J/m², or less if those elements reacted in turn", "the calculated gap is 0.2 to 0.4 eV narrower than the measured one"]}, "run_times": ["structure search with the learned potential PET-MAD, 6 runs (141 to 188 atoms): 452 to 1,120 s each on 16 vCPUs (AMD EPYC, Intel Xeon).", "r²SCAN relaxation in our DFT code (185 atoms): 429 s on 60 vCPUs (AMD EPYC).", "r²SCAN single point in our DFT code (185 atoms): 673 s on 60 vCPUs (Intel Xeon).", "r²SCAN relaxation in our DFT code (188 atoms): 347 s on 16 vCPUs (AMD EPYC).", "r²SCAN single point in our DFT code (188 atoms): 178 s on 60 vCPUs (AMD EPYC)."]}